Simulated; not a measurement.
{"formula": "MnB2", "space_group": "P6/mmm", "property": "relaxed structure and ground state", "method": {"name": "revPBE", "program": "dft", "in_general": "The crystal is relaxed with density functional theory in a plane-wave PAW code, using revPBE, a GGA functional, with spin. DFT starts from a learned potential's guess (PET-MAD or PET-OMat) where that lies near the starting structure, and from the starting structure too where the guess goes far. A few collinear magnetic orders are tried wherever a moment survives, and the relaxation keeps the starting symmetry unless such an order lowers it. All this is at 0 K, for perfectly ordered crystals, without zero-point energy, spin–orbit coupling, a Hubbard U or long-range dispersion forces."}, "values": {"volume_Å3_per_atom": 7.8, "density_g_per_cm3": 5.43, "formation_energy_eV_per_atom": -0.308, "band_gap_eV": 0.0, "magnetic_order": "antiferromagnetic", "net_spin_moment_μB_per_formula_unit": 0.0, "largest_atomic_spin_moment_μB": 2.33}, "structure": {"cell": {"a": 3.013, "c": 2.976}, "sites": [["Mn", "1a", 0, 0, 0], ["B", "2d", "1/3", "2/3", 0.5]], "relaxed_in": "revPBE", "starting_structure": "a measured one from the Crystallography Open Database", "before_relaxation": {"space_group": "P6/mmm", "cell": {"a": 3.007, "c": 3.037}, "sites": [["Mn", "1a", 0, 0, 0], ["B", "2d", "1/3", "2/3", 0.5]]}}, "measured": ["Measured at an unlisted temperature: a = 3.007 Å and c = 3.037 Å (Acta Chemica Scandinavica, 1960; COD 9015638). The relaxed volume is 1.6% smaller."], "notes_on_the_results": {"notes": ["Relaxed MnB₂: space group P6/mmm, 3 atoms in the primitive cell, 7.80 Å³ per atom, 5.43 g/cm³", "Neighbours: Mn has 12 B at 2.29 Å and 8 Mn (2 at 2.98 and 6 at 3.01 Å). B has 3 B at 1.74 Å and 6 Mn at 2.29 Å.", "Formation energy: −0.308 eV per atom, from α-Mn (space group I-43m, taken as ferrimagnetic, unlike the real metal) and α-rhombohedral B (space group R-3m).", "Magnetism: antiferromagnetic, with no net moment. Spins are opposed in all of the Mn–Mn pairs at 2.98 Å and in none at 3.01 Å. The spins form alternating (001) layers, 3.0 Å apart. The moments within atomic spheres, whose radii are about 0.4 of each atom's shortest bond and so grow with it, are Mn ±2.33 μB.", "This is the lowest state found from 14 collinear starts. On the structure relaxed from parallel spins, rougher runs with fewer k-points give the states these energies in meV per Mn, by the share of Mn–Mn pairs that are opposed: this order (all at 2.96 Å, none at 3.00 Å and none at 5.19 Å), −75; half at 2.96 Å, none at 3.00 Å and none at 5.19 Å, −9.7; parallel (1.8 μB on Mn), 0; none at 2.96 Å, 1/3 at 3.00 Å and 2/3 at 5.19 Å (1.7 μB on Mn), +66. With each relaxed and with the full k-points, this state lies 82 meV per Mn below parallel spins. The list leaves out further states, from +157 up.", "Band gap (revPBE): none, so it is a metal. Its electrons could fill whole bands, but these overlap the next by at least 0.75 eV. The density of states at the Fermi level, averaged over about 0.1 eV, is 0.15 per eV per atom."]}, "run_times": {"this_calculation": ["revPBE single point, 17 runs: from 2 s (3 atoms, 12×12×12 k-mesh, light settings) to 16 s (6 atoms, 2,304 k-points, spin-polarised) on 4 vCPUs, summing to 81 s.", "revPBE relaxation, 4 runs (spin-polarised): from 9 s (3 atoms, 1,872 k-points, 5 steps) to 25 s (6 atoms, 800 k-points, 7 steps) on 4 vCPUs, summing to 68 s.", "revPBE relaxation, 2 runs (3 atoms, 22×22×22 k-mesh, spin-polarised, 4 steps): 8 to 11 s each on 16 vCPUs (AMD EPYC).", "revPBE single point with band energies (6 atoms, 2,304 k-points, bands at 330 k-points, spin-polarised): 15 s on 4 vCPUs (AMD EPYC).", "Together these used 16 vCPU-minutes."]}}